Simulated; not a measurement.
{"formula": "CuGaTeS", "space_group": "I2_12_12_1", "property": "Raman spectrum", "method": {"name": "harmonic modes at Γ, from force constants, Born charges and Raman tensors by perturbation theory in r²SCAN, with Placzek's formula for a powder's areas at 532 nm and 300 K, off resonance", "program": "The DFT code, with our own scripts for the modes, their symmetries and their areas", "known_error": "In our tests on 40 insulators, half of 110 measured Raman lines were met within 1.4%, and nine in ten within 7%."}, "notes": ["Strongest means of largest area. Widths aren't calculated, and a narrow line may stand taller.", "Only a few kinds of bond are examined in naming a mode's motion, so it may also stretch others.", "Copper's filled 3d levels lie too high in r²SCAN, which often makes the gap far too narrow, so the electrons' response may be several times too large.", "Stability away from Γ wasn't calculated.", "The values leave out spin–orbit coupling.", "The remaining notes are on the crystal's structure and ground state.", "r²SCAN puts Cu's and Ag's filled d levels too high, so such a compound's gap is typically 0.6 to 1.1 eV too narrow, and can close."], "caution": "Some of these results are doubtful; see the notes after them.", "values": {"lines_allowed_by_symmetry": 21, "strongest_line_cm-1": null, "strongest_line_percent_of_area": null, "strongest_line_efficiency_1e-9_per_cm_per_sr": null, "total_efficiency_1e-9_per_cm_per_sr": null, "lines": [{"frequency_cm-1": 60, "symmetry": "B2", "area_percent_of_strongest": null, "kinetic_energy_and_motion": "Cu 55%, Te 24%"}, {"frequency_cm-1": 70, "symmetry": "B3", "area_percent_of_strongest": null, "kinetic_energy_and_motion": "Cu 61%, Te 17%"}, {"frequency_cm-1": 82, "symmetry": "B1", "area_percent_of_strongest": null, "kinetic_energy_and_motion": "Te 37%, Cu 35%, Ga 27%"}, {"frequency_cm-1": 86, "symmetry": "B2", "area_percent_of_strongest": null, "kinetic_energy_and_motion": "Te 49%, Ga 28%, Cu 21%"}, {"frequency_cm-1": 89, "symmetry": "A", "area_percent_of_strongest": null, "kinetic_energy_and_motion": "Cu 49%, Te 33%, Ga 16%"}, {"frequency_cm-1": 103, "symmetry": "B3", "area_percent_of_strongest": null, "kinetic_energy_and_motion": "Ga 64%, Cu 22%"}, {"frequency_cm-1": 142, "symmetry": "B3", "area_percent_of_strongest": null, "kinetic_energy_and_motion": "Cu 80%"}, {"frequency_cm-1": 152, "symmetry": "B2", "area_percent_of_strongest": null, "kinetic_energy_and_motion": "Cu 48%, Ga 41%; stretches Cu–S"}, {"frequency_cm-1": 154, "symmetry": "A", "area_percent_of_strongest": null, "kinetic_energy_and_motion": "Cu 48%, Te 46%"}, {"frequency_cm-1": 163, "symmetry": "B2", "area_percent_of_strongest": null, "kinetic_energy_and_motion": "Cu 53%, Te 47%"}, {"frequency_cm-1": 163, "symmetry": "B1", "area_percent_of_strongest": null, "kinetic_energy_and_motion": "Te 60%, Cu 39%"}, {"frequency_cm-1": 190, "symmetry": "B1", "area_percent_of_strongest": null, "kinetic_energy_and_motion": "Te 56%, Ga 37%"}, {"frequency_cm-1": 203, "symmetry": "A", "area_percent_of_strongest": null, "kinetic_energy_and_motion": "Ga 65%, Te 19%"}, {"frequency_cm-1": 220, "symmetry": "B2", "area_percent_of_strongest": null, "kinetic_energy_and_motion": "Ga 65%, Te 34%"}, {"frequency_cm-1": 228, "symmetry": "B3", "area_percent_of_strongest": null, "kinetic_energy_and_motion": "Ga 76%, Te 24%"}, {"frequency_cm-1": 244, "symmetry": "B3", "area_percent_of_strongest": null, "kinetic_energy_and_motion": "S 81%; stretches Cu–S"}, {"frequency_cm-1": 259, "symmetry": "B1", "area_percent_of_strongest": null, "kinetic_energy_and_motion": "S 92%; stretches Cu–S"}, {"frequency_cm-1": 286, "symmetry": "B2", "area_percent_of_strongest": null, "kinetic_energy_and_motion": "S 70%, Ga 28%; stretches Ga–S"}, {"frequency_cm-1": 289, "symmetry": "A", "area_percent_of_strongest": null, "kinetic_energy_and_motion": "S 85%; stretches Ga–S and Cu–S"}, {"frequency_cm-1": 296, "symmetry": "B3", "area_percent_of_strongest": null, "kinetic_energy_and_motion": "S 83%, Ga 17%; stretches Ga–S"}, {"frequency_cm-1": 302, "symmetry": "B1", "area_percent_of_strongest": null, "kinetic_energy_and_motion": "S 87%; stretches Ga–S"}], "optical_modes_by_where_symmetry_allows_them": {"Raman": "4A", "Raman and infrared": "5B1 + 6B2 + 6B3"}, "mean_electronic_permittivity": 9.77}, "structure": {"cell": {"a": 5.652, "b": 5.713, "c": 11.261}, "sites": [["Cu", "4c", 0, 0.25, 0.0992], ["Ga", "4c", 0, 0.25, 0.6142], ["Te", "4a", 0.2303, 0, 0.25], ["S", "4b", 0.25, 0.5079, 0]], "relaxed_in": "r²SCAN", "starting_structure": "a calculated one from the Open Quantum Materials Database"}, "ground_state": {"method": "r²SCAN", "program": "dft", "energy_above_hull_meV_per_atom": 66, "magnetic_order": "none"}, "notes_on_the_results": {"notes": ["In r²SCAN the least direct gap is only 0.68 eV, under our limit of 0.7 eV, below which a response of third order depends strongly on the gap, and may not be converged. So the lines' areas are unsettled, and nothing that rests on them counts as a value.", "By the unsettled areas, the line of largest area, at 203 cm⁻¹ and of symmetry A, has an efficiency of 14697 × 10⁻⁹ per cm and steradian, and 44% of the area of all the transverse lines. Together, they have 33684 × 10⁻⁹ per cm and steradian.", "The line at 289 cm⁻¹ is 65% as strong as the strongest, so the calculation's error could make them change places.", "In the vibration at 203 cm⁻¹, with the largest move of an atom taken as 0.1 Å, the first-order changes of length include +0.05 Å for Cu–S (2.33 Å long), +0.02 Å for Ga–S (2.36 Å long) and −0.08 Å for Ga–Te (2.59 Å long).", "With a least direct gap of only 0.68 eV in r²SCAN, the Raman strengths are rough, and in our test a gap of 1.2 eV gave ZnO the wrong strongest line. They grow fast as a gap narrows, so any error in the gap shows in them, and a laser of 2.33 eV that is near the real gap, or above it, gives other strengths, by resonance.", "Polar modes are given at their transverse frequencies, with only the Raman area that is scattered within about 15 cm⁻¹ of those. Their longitudinal and oblique waves scatter at other frequencies, up to 321 cm⁻¹, and are left out of the lines, the total and the shares."]}, "run_times": {"this_property": ["r²SCAN DFPT Γ-point phonons, permittivity and Born charges with their ground state (8 atoms, 200 k-points, further k-points of its own for the field's response): 83 s on 16 vCPUs (AMD EPYC).", "r²SCAN DFPT Raman tensors and χ⁽²⁾ with their ground state (8 atoms, 4×4×4 k-mesh, 8×8×8 k-mesh for the density and further k-points of its own for the field's response): 12 min on 16 vCPUs (AMD EPYC).", "Together these used 3.4 vCPU-hours."]}}